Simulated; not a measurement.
{"formula": "Y2Fe14B", "space_group": "P4_2/mnm", "property": "the elastic constants, and the bulk, shear and Young's moduli, in a hybrid", "method": {"name": "small strains in a hybrid, starting from the crystal as relaxed in HSEsol", "program": "dft", "run_in": "HSEsol", "in_general": "The crystal is strained slightly along each independent direction, in the hybrid that relaxed it and its own magnetic order. Each cell's atoms are relaxed on a coarse k-mesh, and r²SCAN's change of stress on a fine one corrects for that, except in a magnetic or correlated insulator, or where a strain nearly closes r²SCAN's gap. The moduli are Hill's means at 0 K. The DFT code relaxes the crystal and each strained cell's atoms, and gives the stresses. Our own scripts combine them and fit the constants.", "caveats": ["Those differ slightly, which adds to the error of any difference between the runs, and can by itself fail a check."]}, "caution": "Some of these results are doubtful; see the notes after them.", "structure": {"cell": {"a": 8.747, "c": 12.093}, "sites": [["Y", "4f", 0.1466, 0.1466, 0], ["Y", "4g", 0.2657, 0.7343, 0], ["Fe", "4c", 0, 0.5, 0], ["Fe", "4e", 0, 0, 0.3841], ["Fe", "8j", 0.1834, 0.1834, 0.255], ["Fe", "8j", 0.4013, 0.4013, 0.2989], ["Fe", "16k", 0.0351, 0.6389, 0.1764], ["Fe", "16k", 0.065, 0.727, 0.3712], ["B", "4f", 0.3748, 0.3748, 0]], "relaxed_in": "HSEsol", "starting_structure": "a measured one from the Crystallography Open Database"}, "values": {"bulk_modulus_in_GPa": null, "shear_modulus_in_GPa": null, "Young's_modulus_in_GPa": null}, "notes_on_the_results": {"notes": ["There are no reliable elastic constants in HSEsol. A strained cell lies 1.1 meV per atom higher than it would if its stress were linear in the strain, so the stresses give no reliable elastic constants. That can happen where a strain lets an open shell's orbitals or spins settle into another state, or where the crystal is near an instability.", "A linear fit to the stresses all the same gives, in GPa, C₁₁ = 226, C₁₂ = 123, C₁₃ = 72.3, C₃₃ = 227, C₄₄ = 73.2, C₆₆ = 57.1 (atoms relaxed under strains of about 2%, x along a and y in the plane of a and b). Hill's mean of those gives a bulk modulus of 134 GPa and a shear modulus of 66.9 GPa. These numbers may be far off, and don't count as results."]}, "run_times": {"this_calculation": ["r²SCAN relaxation in a fixed cell for the elastic constants (68 atoms, 144 k-points, spin-polarised, 6 steps): 6.8 h on 16 vCPUs (Intel Xeon).", "r²SCAN relaxation in a fixed cell for the elastic constants, 4 runs (68 atoms, 144 k-points, spin-polarised): from 40 min (6 steps) to 2.3 h (7 steps) on 32 vCPUs (AMD EPYC), summing to 6.2 h.", "HSEsol relaxation in a fixed cell for the elastic constants, 5 runs (68 atoms, 4 k-points, spin-polarised): from 83 min (6 steps) to 7.2 h (9 steps) on 32 vCPUs (Intel Xeon), summing to 19 h.", "r²SCAN single point for the elastic constants, 3 runs (68 atoms, 4 k-points, spin-polarised): 2.0 min each on 4 vCPUs (Intel Xeon), summing to 6.0 min.", "r²SCAN single point for the elastic constants, 2 runs (68 atoms, 4 k-points, spin-polarised): 39 to 41 s each on 16 vCPUs (Intel Xeon).", "r²SCAN single point for the elastic constants (68 atoms, 144 k-points, spin-polarised): 1.8 h on 16 vCPUs (Intel Xeon).", "r²SCAN single point for the elastic constants, 4 runs (68 atoms, 144 k-points, spin-polarised): 14 to 71 min each on 32 vCPUs (Intel Xeon), summing to 2.1 h.", "Together these used 1024 vCPU-hours."]}}